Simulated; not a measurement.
{"formula": "Cr2Rh8Zn", "space_group": "C2/m", "property": "electric field gradients and quadrupole couplings", "method": {"name": "r²SCAN", "program": "dft", "known_error": "In our tests on 74 crystals, none a known magnet or with a U, 83 quadrupole couplings lay typically 10% from the measured ones, but small ones can be far off, and in four salts with nearly degenerate d orbitals Fe's Mössbauer splittings were mostly 1.6 to 3 times too large."}, "notes": ["The gradients are for atoms at rest. Vzz is the tensor's principal value of largest size. A coupling is the size of eQVzz/h, for the isotope's tabulated quadrupole moment Q (Stone, IAEA, INDC(NDS)-0833, 2021). A site's number counts its element's sites in the structure's order.", "The gradients are those of the magnetic state, whose order, uneven filling of the orbitals or slight distortion can give a site a gradient or an asymmetry that the structure's symmetry forbids. Where it makes a site's atoms differ, the largest is given. An NQR line leaves out the hyperfine field of that order, which would split it.", "The remaining notes are on the crystal's structure and ground state.", "r²SCAN puts the magnetic metals Cr, Fe and Co too low in energy beside many of their compounds, so one that has been made can seem unstable, most of all where that element is among its competing phases.", "r²SCAN can give a metal moments that are too large, or that the real one lacks, and can choose the wrong order."], "caution": "Some of these results are doubtful; see the notes after them.", "values": {"sites": {"Cr": {"Vzz_1e21_V_per_m2": -0.73, "asymmetry": 0.51, "isotope": "53Cr", "quadrupole_coupling_size_MHz": 2.66, "highest_NQR_line_MHz": 1.39}, "Rh1": {"Vzz_1e21_V_per_m2": 2.53, "asymmetry": 0.46}, "Rh2": {"Vzz_1e21_V_per_m2": 1.63, "asymmetry": 0.41}, "Rh3": {"Vzz_1e21_V_per_m2": -2.48, "asymmetry": 0.79}, "Rh4": {"Vzz_1e21_V_per_m2": -0.67, "asymmetry": 0.04}, "Zn": {"Vzz_1e21_V_per_m2": -0.6, "asymmetry": 0.17, "Vzz_axis": "at 35° to its shortest bond (to Rh)", "isotope": "67Zn", "quadrupole_coupling_size_MHz": 1.78, "highest_NQR_line_MHz": 0.531}}}, "structure": {"cell": {"a": 13.611, "b": 3.788, "c": 6.013, "beta": 105.4}, "sites": [["Cr", "4i", 0.2691, 0, 0.3577], ["Rh", "4i", 0.0946, 0, 0.4602], ["Rh", "4i", 0.1821, 0, 0.9075], ["Rh", "4i", 0.3601, 0, 0.8104], ["Rh", "4i", 0.4545, 0, 0.2749], ["Zn", "2a", 0, 0, 0]], "relaxed_in": "r²SCAN", "starting_structure": "a calculated one from the Alexandria database"}, "ground_state": {"method": "r²SCAN", "program": "dft", "energy_above_hull_meV_per_atom": 61, "magnetic_order": "antiferromagnetic"}, "notes_on_the_results": {"notes": ["At Cr, Rh1, Rh2, Rh3 and Rh4, a coarser mesh of k-points may change the gradient by up to a quarter, or by 0.04 × 10²¹ V/m² where it is small."]}, "run_times": {"this_property": ["r²SCAN single point with electric field gradients, 2 runs (11 atoms, spin-polarised): 1.9 min (1,296 k-points) and 1.9 min (600 k-points) on 16 vCPUs."]}}